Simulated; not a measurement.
{"formula": "Ba2HfTiO6", "space_group": "P4mm", "property": "point defect", "of": {"defect": "Gd on Ba's site"}, "method": {"name": "HSE06 supercell at one k-point, with the atoms held where r²SCAN left them after a search in PBEsol, and corrected for its size, with the 4f electrons of Gd held in the core, as many as Gd³⁺ has", "program": "VASP 6.6.1, with our DFT code for the band gap and the permittivities, and pydefect 0.10.1 for the correction", "known_error": "This sort of defect wasn't checked systematically, but donors' levels deeper than 0.1 eV were 0.3 eV from measured ones on average, and anion vacancies' 0.5 eV; any level at which the 4f shell of Gd gains or loses an electron is missing, and so is any charge that needs one."}, "notes": ["Charges from +1 to −1 were calculated, in a supercell of 80 atoms whose images lie 11.5 Å apart. There, at one mean-value k-point, away from Γ, VASP relaxed ten defect structures with PBEsol, and then, with r²SCAN, the best at each charge that the defect held. A relaxation stops, often at its first step in the second functional, once it is predicted to gain under 4 meV more in the first or 8 meV in the second, and that gain is counted. One that runs out of steps may have up to 50 meV left. The size correction (after Kumagai and Oba) uses a static permittivity of 24 to 56 by axis.", "Only the nearest neighbours are listed, so longer bonds may be left out.", "In such a compound of Ti, HSE06's gap may be too wide as well as too narrow, and the levels' depths err with it.", "The remaining notes are on the crystal's structure and ground state.", "The gap in r²SCAN is typically 20 to 30% too narrow, by our tests."], "caution": "Some of these results are doubtful; see the notes after them.", "values": {"host_band_gap_eV": 4.05, "stable_charges": null, "transition_levels": [{"charges": "+1/0", "above_valence_band_eV": null, "below_conduction_band_eV": null}]}, "structure": {"cell": {"a": 5.75, "c": 4.173}, "sites": [["Ba", "2c", 0.5, 0, 0], ["Hf", "1a", 0, 0, 0.4912], ["Ti", "1b", 0.5, 0.5, 0.529], ["O", "1a", 0, 0, 0.9874], ["O", "1b", 0.5, 0.5, 0.9613], ["O", "4d", 0.257, 0.257, 0.4826]], "relaxed_in": "r²SCAN", "starting_structure": "a calculated one, made by putting other elements into a structure from the Materials Project or the Crystallography Open Database and relaxing it with the learned potential PET-OMat"}, "ground_state": {"method": "r²SCAN", "program": "our DFT code", "energy_above_hull_meV_per_atom": 2, "magnetic_order": "none"}, "notes_on_the_results": {"notes": ["VASP then ran HSE06 on two of the defect's structures and on the perfect cell, with the atoms held. Those are the states that were stable in r²SCAN or might become so, and the hybrid hasn't tested any other charge. The valence-band top is the perfect cell's highest level, moved by r²SCAN's step from its k-point to the true top, and the gap of 4.1 eV is HSE06's by our DFT code. These values leave out spin–orbit coupling, which hardly changes the ground state's gap.", "The study in r²SCAN has these doubts. An electron traps itself beside it by 0.20 eV, and in the perfect crystal by 0.19 eV, so the defect hardly binds it, and the energy and levels at a charge of 0 aren't counted. The hybrid ran only on its structures, so a level beside a charge of 0 isn't settled here either.", "As the Fermi level rises through the gap, the defect's charge seems to go from +1 to 0. (+1/0) isn't settled, and came out 3.88 eV above the valence-band top and 0.17 eV below the conduction-band bottom. No negative state was found to be stable in the gap (but no starting structure put a second electron into the first one's distortion).", "Counting from the valence-band top, the study from r²SCAN's energies, in the same gap, has (+1/0) at 3.85 eV. That study's energy at a charge of 0 isn't plain r²SCAN's, whose self-interaction tends to spread a carrier. The trapped electron's energy is taken from its orbital, as calculated in the same structure without that carrier. Not all of that study's levels are settled.", "At a charge of +1, it has 8 O at 2.34 to 2.82 Å, where Ba had 12 O at 2.86 to 2.97 Å and 2 Ti at 3.48 Å (of which 2 Ti are now 3.78 Å away and 4 O are now 3.45 Å away), and lies 0.6 Å off the site. At a charge of 0, with one unpaired electron and 82% of the atoms' spin on one Ti, it has 8 O at 2.35 to 2.83 Å, where Ba had 12 O at 2.86 to 2.97 Å and 2 Ti at 3.48 Å (of which 2 Ti are now 3.73 to 3.79 Å away and 4 O are now 3.42 to 3.45 Å away), and lies 0.5 Å off the site.", "At a charge of 0, HSE06 leaves a force of 0.8 eV/Å, net of any in the perfect cell, on an atom, so that state might gain up to some tenths of an eV by relaxing.", "The 4f electrons of Gd are held in the core, so any band edge, level or trapping that they would bring is left out. At a charge of −1 the extra electrons spread widely from each of the search's usual starting structures that settled in PBEsol, whose conduction band lies too low. So four distorted starting structures were relaxed again at a k-point where that band lies 0.32 eV higher. None gave a settled structure with those electrons localised in the gap. A DX centre isn't ruled out."]}, "run_times": {"this_property": ["Our DFT code, r²SCAN single point (10 atoms, 72 k-points): 6 s on 4 vCPUs (AMD EPYC 9R45).", "Our DFT code, HSE06 single point with band energies (10 atoms, 64 k-points, bands at 1 k-point): 40 s on 16 vCPUs (AMD EPYC).", "Our DFT code, r²SCAN single point with band energies (10 atoms, 175 k-points, bands at 4 k-points): 6 s on 4 vCPUs (AMD EPYC 9R45).", "Our DFT code, r²SCAN DFPT Γ-point phonons, permittivity and Born charges with their ground state (10 atoms, 175 k-points, further k-points of its own for the field's response): 68 s on 4 vCPUs (AMD EPYC 9R45).", "pydefect, finite-size charge corrections, 13 runs: 2 to 3 s each on 4 vCPUs (AMD EPYC), summing to 29 s.", "Its runs, timed or not, include those on the perfect crystal, and the semilocal search for the defect's structures."]}}